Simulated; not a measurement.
{"formula": "Ba2PdZrSe5", "space_group": "Cmc2_1", "property": "electric field gradients and quadrupole couplings", "method": {"name": "r²SCAN+rVV10", "program": "dft", "known_error": "In our tests on 74 crystals, 83 quadrupole couplings of various elements lay typically 10% from the measured ones, and within 25% four times in five, though small ones can be far off."}, "notes": ["The gradients are for atoms at rest. Vzz is the tensor's principal value of largest size. A coupling is the size of eQVzz/h, for the isotope's tabulated quadrupole moment Q (Stone, IAEA, INDC(NDS)-0833, 2021). A site's number counts its element's sites in the structure's order."], "values": {"sites": {"Ba1": {"Vzz_1e21_V_per_m2": 5.98, "asymmetry": 0.72, "Vzz_axis": "at 68° to its shortest bond (to Se)", "isotope": "137Ba", "quadrupole_coupling_size_MHz": 34.1, "highest_NQR_line_MHz": 18.5}, "Ba2": {"Vzz_1e21_V_per_m2": -6.84, "asymmetry": 0.43, "Vzz_axis": "at 41° to its shortest bond (to Se)", "isotope": "137Ba", "quadrupole_coupling_size_MHz": 39.0, "highest_NQR_line_MHz": 20.1}, "Pd": {"Vzz_1e21_V_per_m2": null}, "Zr": {"Vzz_1e21_V_per_m2": -4.97, "asymmetry": 0.49, "isotope": "91Zr", "quadrupole_coupling_size_MHz": 21.2, "highest_NQR_line_MHz": 6.09}, "Se1": {"Vzz_1e21_V_per_m2": -17.1, "asymmetry": 0.75}, "Se2": {"Vzz_1e21_V_per_m2": -9.26, "asymmetry": 0.5}, "Se3": {"Vzz_1e21_V_per_m2": 9.71, "asymmetry": 0.73}, "Se4": {"Vzz_1e21_V_per_m2": 6.28, "asymmetry": 0.39}, "Se5": {"Vzz_1e21_V_per_m2": 25.2, "asymmetry": 0.36}}}, "structure": {"cell": {"a": 4.049, "b": 18.323, "c": 13.088}, "sites": [["Ba", "4a", 0, 0.1199, 0], ["Ba", "4a", 0, 0.1277, 0.3591], ["Pd", "4a", 0, 0.4374, 0.1058], ["Zr", "4a", 0, 0.186, 0.6852], ["Se", "4a", 0, 0.036, 0.7088], ["Se", "4a", 0, 0.3062, 0.326], ["Se", "4a", 0, 0.3054, 0.0423], ["Se", "4a", 0, 0.332, 0.6787], ["Se", "4a", 0, 0.4948, 0.9333]], "relaxed_in": "r²SCAN+rVV10", "starting_structure": "a calculated one from the Alexandria database"}, "ground_state": {"method": "r²SCAN+rVV10", "program": "dft", "energy_above_hull_meV_per_atom": 121, "magnetic_order": "none"}, "notes_on_the_results": {"notes": ["In 10²¹ V/m², Vzz comes out as −6.48 (asymmetry 0.16) at Pd. That isn't given as a value, since it's what is left of large parts that cancel, on which our codes have disagreed.", "At Zr, Se1, Se2, Se3, Se4 and Se5, a coarser mesh of k-points may change the gradient by up to a quarter, or by 0.04 × 10²¹ V/m² where it is small."]}, "run_times": {"this_property": ["r²SCAN+rVV10 single point with electric field gradients, 2 runs (18 atoms): 54 s (180 k-points) and 2.3 min (432 k-points) on 16 vCPUs (Intel Xeon)."]}}